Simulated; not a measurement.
{"material": "amorphous Si₂₃Sb₅S₆₂Te₁₀", "nominal_atomic_percent": {"S": 62.0, "Sb": 5.0, "Si": 23.0, "Te": 10.0}, "how_its_cells_were_made": "A learned potential (a NEP) cooled 6 melts of about 100 atoms (starting temperature 1200 K) at 0.7 K/ps, under 0.3 GPa, and another, PET-MAD, annealed them. VASP, in r²SCAN+rVV10 without spin, then relaxed each glass's atoms and volume at 0 K. The melts were cooled under a load, which was chosen to bring six trial glasses near their measured densities. So fast a quench leaves more disorder than a real glass has, and the composition may really crystallise or unmix.", "cell": "Number 3 of 6. One cell's values scatter about the glass's.", "atoms_in_the_cell": {"S": 61, "Sb": 4, "Si": 23, "Te": 10}, "structure": {"method": "A learned potential's quench, last relaxed in r²SCAN+rVV10 by our DFT code.", "cubic_cell_side_angstrom": 14.302, "positions_angstrom": {"S": [[1.0, 4.69, 10.34], [13.02, 7.34, 13.09], [1.74, 0.19, 0.72], [11.41, 6.14, 4.06], [7.06, 10.39, 13.61], [3.93, 4.24, 4.54], [12.65, 2.09, 5.52], [2.28, 6.95, 2.71], [1.67, 11.03, 1.47], [0.36, 4.6, 4.05], [4.77, 9.51, 1.75], [14.02, 11.86, 5.11], [4.49, 12.6, 0.02], [4.3, 1.56, 9.82], [11.13, 13.58, 4.07], [0.15, 12.9, 8.95], [2.38, 6.62, 13.6], [5.14, 5.79, 1.37], [4.01, 9.55, 12.56], [7.65, 14.03, 4.74], [1.65, 2.61, 7.62], [1.09, 1.59, 11.85], [0.97, 8.18, 10.65], [12.91, 3.85, 12.82], [3.45, 11.92, 9.62], [2.35, 3.71, 1.3], [7.17, 5.46, 7.08], [1.28, 12.34, 12.61], [8.8, 13.44, 1.47], [12.21, 1.59, 10.21], [13.35, 7.9, 1.99], [1.84, 9.92, 7.67], [13.05, 1.87, 2.31], [5.13, 10.78, 6.74], [2.63, 9.85, 4.52], [11.72, 10.87, 7.3], [8.9, 0.32, 11.47], [12.49, 6.83, 9.62], [7.08, 8.74, 4.99], [10.21, 6.35, 0.58], [9.2, 11.16, 10.93], [1.0, 6.26, 7.5], [4.63, 8.49, 9.33], [1.76, 1.68, 4.05], [6.63, 13.43, 8.89], [7.73, 2.19, 8.74], [9.73, 2.09, 3.2], [7.98, 11.99, 4.66], [2.49, 13.1, 6.42], [4.03, 4.71, 8.35], [10.73, 9.85, 14.02], [11.22, 3.38, 9.88], [4.29, 12.49, 3.65], [13.63, 8.39, 5.55], [12.45, 10.14, 10.96], [9.85, 7.82, 11.67], [12.84, 0.23, 13.33], [5.03, 1.66, 6.65], [8.52, 4.63, 5.76], [10.02, 13.72, 8.43], [11.26, 9.86, 3.9]], "Sb": [[10.74, 13.19, 10.74], [12.36, 5.67, 1.85], [12.9, 13.02, 6.95], [4.56, 6.49, 3.67]], "Si": [[3.01, 5.75, 1.13], [0.28, 6.52, 9.49], [3.36, 10.78, 2.75], [10.51, 9.85, 11.88], [12.65, 10.28, 5.49], [10.96, 7.77, 13.53], [9.24, 0.0, 3.36], [13.3, 1.92, 12.08], [13.2, 8.17, 11.13], [8.37, 0.28, 9.42], [5.07, 10.53, 14.17], [0.67, 14.29, 13.2], [11.63, 1.32, 3.79], [2.36, 12.53, 0.15], [3.6, 11.54, 5.45], [2.23, 3.68, 3.44], [1.91, 4.57, 8.42], [14.12, 2.54, 4.04], [3.85, 10.2, 8.39], [12.38, 8.03, 3.88], [3.73, 2.61, 8.05], [1.88, 12.01, 8.17], [5.91, 1.08, 8.51]], "Te": [[6.02, 9.53, 11.22], [6.43, 6.66, 12.57], [8.27, 7.8, 3.09], [7.63, 11.44, 2.29], [10.55, 4.09, 12.08], [7.61, 5.17, 3.58], [7.3, 4.75, 10.94], [8.41, 6.95, 8.47], [8.71, 9.14, 6.69], [3.92, 5.58, 12.07]]}}, "density": {"method": "The volume that VASP's r²SCAN+rVV10 gave after the learned potential's quench.", "known_error": "It was about 4% under the measured density in 32 chalcogenide glasses and films.", "g_per_cm3": 2.48}, "thermal_conductivity": {"method": "Calculated by the harmonic theory of Allen and Feldman, in r²SCAN+rVV10 without spin, by our plane-wave PAW DFT code. That relaxed the cell's atoms again at its volume, to 0.003 eV/Å, and found its force constants by perturbation theory, at 300 eV and Γ. They were interpolated to 4×4×4 wavevectors. The long-ranged forces of the Born charges are left out in this cell, where the filled and empty levels at that k-point, which may be a defect's, lie within 0.5 eV, and the levels there are smeared by 0.05 eV. A mode's diffusivity sums its couplings to the others by the heat flux, and we gave that sum's delta function a Gaussian's standard deviation of 0.69 meV, which is four spacings of the lower half of the modes. The modes have Bose–Einstein statistics, and the structure is frozen at every temperature. Anharmonicity, the long free paths of sound waves, any electrons' heat and a film's interfaces are left out.", "known_error": "It usually reads low, and it failed its check on changes. For about 35 chalcogenide glasses and films at room temperature, it gave a median of about 0.75 of the measured value, and 0.6 to 1.15 for eight in ten. Most bulk selenides read about 0.7, as did Ge₂Sb₂Te₅, the best-measured film, while one laboratory's films and two Te-rich glasses mostly read high. It followed the changes among bulk Ge–Ga–Se glasses, but among like tellurides it did worse than assuming none. Other temperatures are unchecked, and many such glasses soften or crystallise below 600 K.", "cautions": ["Some of these results are doubtful; see the notes after them."], "at_300_k_w_per_m_k": 0.147, "along_x_y_and_z_at_300_k_w_per_m_k": [0.166, 0.141, 0.135], "by_temperature_w_per_m_k": {"100 K": 0.122, "150 K": 0.133, "200 K": 0.14, "250 K": 0.144, "300 K": 0.147, "400 K": 0.151, "500 K": 0.152, "600 K": 0.154}, "notes_on_the_results": {"cautions": ["In this cell, some interpolated modes away from Γ are imaginary, and are left out.", "In this cell, halving or doubling the Gaussian changes the value at 300 K by 14%."]}}, "run_times": ["r²SCAN+rVV10 relaxation, perturbation theory and Allen–Feldman sums in our DFT code (98 atoms): 592 s on 16 vCPUs (AMD EPYC)."]}